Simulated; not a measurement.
{"formula": "SnF3", "space_group": "Fm-3m", "property": "refractive index and optical absorption", "method": {"name": "r²SCAN by independent particles, moved to HSE06's gap, without excitons, local fields, phonons or spin–orbit coupling", "program": "dft", "known_error": "In our tests on 54 crystals with direct gaps over 1.2 eV, it missed the refractive index measured below the gap by 3% on average, while Abbe numbers were about a quarter too high, and absorption near the edge was often only half the measured."}, "notes": ["The onsets rest on HSE06's gap, which is too narrow in such halides, and leave out excitons, which lower a real edge and so take back part of that error. In our tests on five, that gap lay from 1.5 eV under the measured edge of absorption to 0.3 above it.", "The remaining notes are on the crystal's structure and ground state.", "A real form can lie above another if it is made at high pressure or temperature. DFT can also misrank two forms, as r²SCAN puts rutile above anatase, and hcp Co above bcc.", "The gap of a halide in r²SCAN is typically 25 to 35% too narrow, by our tests."], "caution": "The crystal's structure or ground state is in some doubt; see the notes after the results.", "structure": {"cell": {"a": 8.702}, "sites": [["Sn", "4a", 0, 0, 0], ["Sn", "4b", 0.5, 0.5, 0.5], ["F", "24e", 0.2274, 0, 0]], "relaxed_in": "r²SCAN", "starting_structure": "a calculated one from the Materials Project"}, "values": {"refractive_index_at_long_wavelengths": 1.54, "electronic_permittivity": 2.39, "refractive_index_at_589_nm": 1.58, "abbe_number": 20, "onset_of_direct_absorption_at_1_per_μm_eV": 4.7, "onset_above_band_gap_eV": 0.56, "onset_of_direct_absorption_at_10_per_μm_eV": 4.7, "direct_absorption_at_589_nm_per_μm": 0, "efficiency_of_an_ideal_solar_cell_0.5_μm_thick_by_direct_absorption_percent": 0.0}, "ground_state": {"method": "r²SCAN", "program": "dft", "energy_above_hull_meV_per_atom": 36, "magnetic_order": "none"}, "notes_on_the_results": {"notes": ["Every transition is moved up by 0.79 eV, which makes the least direct gap 4.70 eV, as in HSE06. The band gap in HSE06 is 4.13 eV, and without phonons nothing is absorbed between the two.", "The transition across r²SCAN's least direct gap, at L, is allowed: its Kane energy 2|p|²/m is 3.8 eV, as a mean over polarisations.", "Up to 12 eV, the mean ε₂, smoothed, has peaks of 4.8 at 4.9 eV, 2.2 at 6.8 eV and 2.3 at 10.5 eV.", "The remaining notes are on the crystal's structure and ground state.", "The crystal lies 36 meV per atom above another structure of this formula, one built by analogy with a form of SnGeF₆, in space group C2/c."]}, "run_times": {"this_property": ["HSE06 single point with band energies, 2 runs (8 atoms, 3×3×3 k-mesh, bands at 2 k-points): 7 to 14 s each on 16 vCPUs.", "r²SCAN single point with independent-particle optics, 2 runs (8 atoms, 5×5×5 k-mesh): 4 s (1 k-point for the optics, 18 empty bands) and 26 s (33 empty bands) on 4 vCPUs (Intel Xeon).", "Together these used 7.6 vCPU-minutes."]}}